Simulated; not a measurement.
{"formula": "LiSbF6", "space_group": "R-3", "property": "point defect", "of": {"defect": "Si on Sb's site"}, "method": {"name": "DD-RSH-CAM supercell at one k-point, with the atoms held where r²SCAN left them after a search in PBEsol, and corrected for its size", "program": "VASP 6.6.1, with our DFT code for the band gap and the permittivities, and pydefect 0.10.1 for the correction", "known_error": "Four deep acceptors' levels were 0.4 to 1.2 eV deeper than measured."}, "notes": ["Charges from +1 to −1 were calculated, in a supercell of 64 atoms whose images lie 10.2 Å apart. There, at one mean-value k-point, away from Γ, VASP relaxed twelve defect structures with PBEsol, and then, with r²SCAN, the best at each charge that the defect held. A relaxation stops, often at its first step in the second functional, once it is predicted to gain under 4 meV more in the first or 8 meV in the second, and that gain is counted. One that runs out of steps may have up to 50 meV left. The size correction (after Kumagai and Oba) uses a static permittivity of 4.7 to 5.2 by axis.", "VASP then ran DD-RSH-CAM on four of the defect's structures and on the perfect cell, with the atoms held. Those are the states that were stable in r²SCAN or might become so, and the hybrid hasn't tested any other charge. The valence-band top is the perfect cell's highest level, moved by r²SCAN's step from its k-point to the true top, and the gap of 12.6 eV is DD-RSH-CAM's by our DFT code. These values leave out spin–orbit coupling, which hardly changes the ground state's gap. DD-RSH-CAM's share of exact exchange falls from 100% at short range to 49% at long range, which is the inverse of the crystal's electronic permittivity, and is half way between at 0.3 Å.", "This Si has no valence electron left to give once the defect's charge is −1, so at +1 the further holes are on the host's atoms. Only the nearest neighbours are listed, so longer bonds may be left out.", "The remaining notes are on the crystal's structure and ground state.", "The gap of a halide in r²SCAN is typically 25 to 35% too narrow, by our tests."], "caution": "Some of these results are doubtful; see the notes after them.", "values": {"host_band_gap_eV": 12.64, "stable_charges": [1, 0, -1], "transition_levels": [{"charges": "+1/0", "above_valence_band_eV": 5.35, "below_conduction_band_eV": 7.29}, {"charges": "0/-1", "above_valence_band_eV": 5.59, "below_conduction_band_eV": 7.05}]}, "structure": {"cell": {"a": 5.09, "c": 13.609}, "sites": [["Li", "3a", 0, 0, 0], ["Sb", "3b", 0, 0, 0.5], ["F", "18f", 0.0113, 0.3856, 0.2471]], "relaxed_in": "r²SCAN", "starting_structure": "a calculated one from the Materials Project"}, "ground_state": {"method": "r²SCAN", "program": "our DFT code", "energy_above_hull_meV_per_atom": 0, "magnetic_order": "none"}, "notes_on_the_results": {"notes": ["As the Fermi level rises through the gap, the defect's charge goes from +1 to 0, then −1. (+1/0) lies 5.35 eV above the valence-band top and 7.29 eV below the conduction-band bottom. (0/−1) lies 5.59 eV above the valence-band top and 7.05 eV below the conduction-band bottom.", "Counting from the valence-band top, the study from r²SCAN's energies, in HSE06's gap of 7.8 eV, has (+1/0) unsettled at 0.03 eV; (0/−1) at 4.28 eV. That puts (0/−1) 3.49 eV below HSE06's conduction-band bottom. That study's energy at a charge of 0 isn't plain r²SCAN's, whose self-interaction tends to spread a carrier. The trapped hole's energy is taken from its orbital, as calculated in the same structure without that carrier.", "At a charge of −1, it has 6 F at 1.70 Å, where Sb had 6 F at 1.89 Å. At a charge of 0, with one unpaired electron and 97% of the atoms' spin on two F, it has 6 F at 1.64 to 1.80 Å, where Sb had 6 F at 1.89 Å, and lies 0.3 Å off the site. At a charge of +1, it has 4 F at 1.57 Å, where Sb had 6 F at 1.89 Å (of which 2 F are now 2.87 to 2.96 Å away), and lies 0.9 Å off the site, and one F atom has moved 1.1 Å off its site, and two F have formed a bond of 1.42 Å.", "At a charge of +1, DD-RSH-CAM leaves a force of 2.4 eV/Å, net of any in the perfect cell, on an atom, so that state might gain up to some tenths of an eV by relaxing. With self-interaction taken out, the study in r²SCAN traps a hole 4.28 eV from the valence-band top, at a charge of 0. Methods can differ by half an eV or more on such a carrier, even on one structure.", "In the study in r²SCAN, the last hole at a charge of +1 is bound hardly more deeply, if at all, than one that traps itself in the perfect crystal, which gains 1.75 eV with its self-interaction avoided. So it may belong or pass to the host, and that charge may not be stable. In our tests on seven alkali halides, DD-RSH-CAM's gap was within 0.45 eV of the measured one in five, and 0.8 and 1.3 eV too wide in the two fluorides. So this gap may be too wide, and levels may lie nearer one edge or both than is given.", "The remaining notes are on the crystal's structure and ground state.", "Learned potentials relaxed some other structures of this formula and put them higher, and DFT didn't calculate them, so one may still be lower."]}, "run_times": {"this_property": ["Our DFT code, r²SCAN DFPT permittivity and Born charges with their ground state (8 atoms, 98 k-points, further k-points of its own for the field's response): 9 s on 16 vCPUs (AMD EPYC).", "Our DFT code, RPA@r²SCAN dielectric matrix at one q-point with its ground state (8 atoms, 9 k-points, 913 empty bands, 150 eV screening cutoff): 10 s on 16 vCPUs (Intel Xeon).", "Our DFT code, DD-RSH-CAM single point (8 atoms, 4×4×4 k-mesh): 32 s on 16 vCPUs (Intel Xeon).", "Our DFT code, DD-RSH-CAM's screened stand-in single point with band energies (8 atoms, 4×4×4 k-mesh, bands at 1 k-point): 19 s on 16 vCPUs (AMD EPYC).", "Our DFT code, r²SCAN single point (8 atoms, 98 k-points): 5 s on 4 vCPUs (AMD EPYC).", "Our DFT code, HSE06 single point with band energies (8 atoms, 4×4×4 k-mesh, bands at 1 k-point): 11 s on 16 vCPUs (AMD EPYC).", "Our DFT code, r²SCAN single point with band energies (8 atoms, 6×6×6 k-mesh, bands at 4 k-points): 4 s on 4 vCPUs (AMD EPYC).", "Our DFT code, r²SCAN DFPT Γ-point phonons, permittivity and Born charges with their ground state (8 atoms, 98 k-points, further k-points of its own for the field's response): 11 s on 16 vCPUs (AMD EPYC).", "pydefect, finite-size charge corrections, 22 runs: 2 to 3 s each on 4 vCPUs, summing to 50 s.", "Its runs, timed or not, include those on the perfect crystal, and the semilocal search for the defect's structures."]}}